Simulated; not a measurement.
{"formula": "Sr8AuAs5", "space_group": "I-4", "property": "relaxed structure and formation energy", "method": {"name": "r²SCAN+rVV10", "program": "dft"}, "notes": ["A learned potential took the relaxation's first steps, and DFT finished it. No distortion of lower symmetry was looked for, except any that an order of spins or orbitals brings, so the crystal may be unstable against one.", "The values with spin–orbit coupling rest on a further run, with no atom moved. All the others leave it out.", "The hull is built from a list of measured and predicted phases of these elements, in the same method. Most of those were relaxed by a learned potential and then loosely by DFT, which in a few left the potential's cell as it was.", "In our tests the cohesive energies of 22 transition metals missed by 0.4 eV per atom on average, and a compound carries its elements' errors in proportion.", "A label such as Sr1 counts that element's sites, in the structure's order.", "The formation energy is relative to fcc Sr (ferromagnetic in r²SCAN+rVV10, unlike the real metal; the moments lower that metal by about 8 meV per Sr atom), fcc Au and grey As.", "Our list of phases has no other structure of this formula, so none was compared.", "The gap in r²SCAN+rVV10 is typically 20 to 30% too narrow, by our tests.", "With spin–orbit coupling a gap in r²SCAN+rVV10 is usually too narrow, so it needn't be nearer the real one than the gap without."], "values": {"formation_energy_eV_per_atom": -1.305, "energy_above_hull_meV_per_atom": 0, "cohesive_energy_eV_per_atom": 3.78, "band_gap_eV": 1.15, "gap_is_direct": false, "least_direct_gap_eV": 1.3, "density_g_per_cm3": 5.03, "volume_Å3_per_atom": 30.0, "magnetic_order": "none", "formation_energy_with_spin_orbit_eV_per_atom": -1.298, "band_gap_with_spin_orbit_eV": 0.92, "least_direct_gap_with_spin_orbit_eV": 1.06, "dimensions_of_bonding": 3, "is_polar": false, "nearest_neighbours_Å": {"Sr–As": 3.07, "Sr–Au": 3.25}, "neighbours": {"Sr1": "5 As at 3.07 to 3.52 Å and 1 Au at 3.52 Å", "Sr2": "5 As at 3.10 to 3.38 Å and 1 Au at 3.25 Å", "Au": "8 Sr (4 at 3.25 and 4 at 3.52 Å)", "As1": "8 Sr (4 at 3.09 and 4 at 3.35 Å)", "As2": "8 Sr at 3.07 to 3.52 Å"}, "shortest_distances_of_other_pairs_Å": {"Sr–Sr": 3.48}, "lowest_mixture_of_other_formulas": [{"formula": "Sr3As2", "space_group": "Pnma", "share_of_atoms": 0.893, "formation_energy_eV_per_atom": -1.357, "structure_is_by_analogy": true}, {"formula": "SrAu2", "space_group": "Imma", "share_of_atoms": 0.107, "formation_energy_eV_per_atom": -0.754, "structure_is_from": "the Materials Project"}], "energy_above_that_mixture_meV_per_atom": -13}, "structure": {"cell": {"a": 9.461, "c": 9.386}, "sites": [["Sr", "8g", 0.0706, 0.1878, 0.3157], ["Sr", "8g", 0.0733, 0.3311, 0.9449], ["Au", "2a", 0, 0, 0], ["As", "2c", 0, 0.5, 0.25], ["As", "8g", 0.133, 0.2518, 0.6302]], "relaxed_in": "r²SCAN+rVV10", "before_relaxation": {"source": "a calculated one from the Alexandria database", "space_group": "I-4", "cell": {"a": 9.575, "c": 9.481}, "sites": [["Sr", "8g", 0.0686, 0.1901, 0.317], ["Sr", "8g", 0.0723, 0.3299, 0.9429], ["Au", "2a", 0, 0, 0], ["As", "2c", 0, 0.5, 0.25], ["As", "8g", 0.1344, 0.2521, 0.6298]]}}, "notes_on_the_results": {"notes": ["Through its 5 As, Sr1 shares faces with 2 Sr, edges with 8 Sr, and corners with 13 Sr (Sr–As–Sr 96 to 164°). Through its 5 As, Sr2 shares faces with 3 Sr, edges with 5 Sr, and corners with 16 Sr (Sr–As–Sr 91 to 164°). That count leaves out Au.", "The relaxed crystal is itself among the listed phases, one from Alexandria.", "No moments survive from a start with parallel spins.", "The band gap is indirect, from a point near k = (0.27, 0, 0) to the zone-boundary point k = (0.5, 0, 0.5). The least direct gap lies at the zone-boundary point k = (0.5, 0, 0.5). Here k is in the reciprocal axes of the conventional cell."], "on_the_method": {"known_error": "On compounds with a large volume per atom in our tests, it missed measured formation enthalpies by 0.06 eV per atom and volumes by 1.7% on average. Its competing phases and elements may have used any of our builds. Put on one zero, their energies agreed within 0.13 meV per atom in nine of ten, but about one magnetic run in fifty ended in another state."}}, "run_times": {"relaxation_and_ground_state": ["The learned potential PET-MAD, first guess at the structure, which DFT may not use (14 atoms): 14 s on 4 vCPUs (AMD EPYC).", "r²SCAN+rVV10 single point, 3 runs (14 atoms): from 18 s (3×3×3 k-mesh, spin-polarised) to 59 s (96 k-points) on 4 vCPUs, summing to 96 s.", "r²SCAN+rVV10 relaxation (14 atoms, 3×3×3 k-mesh, 5 steps): 11 s on 16 vCPUs (Intel Xeon).", "r²SCAN+rVV10 single point with band energies, 2 runs (14 atoms, 3×3×3 k-mesh): 11 s (bands at 48 k-points) and 13 s (bands at 60 k-points) on 16 vCPUs (AMD EPYC).", "r²SCAN+rVV10 single point with band energies (14 atoms, 3×3×3 k-mesh, bands at 17 k-points): 51 s on 4 vCPUs (Intel Xeon).", "r²SCAN+rVV10+SOC single point with band energies, 2 runs (14 atoms, 3×3×3 k-mesh): 13 s (with a search for the band edges over many further k-points) and 18 s (bands at 10 k-points) on 16 vCPUs (AMD EPYC).", "Together these used 28 vCPU-minutes."]}}